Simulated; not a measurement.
{"formula": "PdCu2Au2Zn2", "space_group": "C2/m", "property": "plasma frequency and Fermi velocity", "method": {"name": "r²SCAN", "program": "The DFT code and BoltzTraP2 26.3.1", "known_error": "In our tests on 28 metals, its plasma frequencies missed the measured ones by 13% in the median and were mostly too high, most of all in the magnets Fe and FeSn, at 1.7 and 2.6 times the measured."}, "notes": ["BoltzTraP2 interpolated the bands from 1640 irreducible k-points. The sums over the Fermi surface are at 300 K, without spin–orbit coupling. The plasma frequency is Drude's, unscreened. All electrons are taken to have one mean free path λ, which isn't calculated. Correlations that make electrons heavier are left out."], "structure": {"cell": {"a": 8.615, "b": 3.695, "c": 6.383, "beta": 97.49}, "sites": [["Pd", "2a", 0, 0, 0], ["Cu", "4i", 0.4198, 0, 0.2705], ["Au", "4i", 0.1373, 0, 0.4181], ["Zn", "4i", 0.2877, 0, 0.8592]], "relaxed_in": "r²SCAN", "starting_structure": "a calculated one from the Alexandria database"}, "values": {"plasma_frequency_eV": 7.51, "rms_fermi_velocity_1e5_m_per_s": 10.5, "resistivity_times_mean_free_path_1e-16_ohm_m2": 9.37, "lowest_plasma_frequency_eV": 6.87, "highest_plasma_frequency_eV": 8.25, "resistivity_times_mean_free_path_along_best_axis_1e-16_ohm_m2": 7.96, "resistivity_times_mean_free_path_along_worst_axis_1e-16_ohm_m2": 10.8}, "ground_state": {"method": "r²SCAN", "program": "dft", "energy_above_hull_meV_per_atom": 59, "magnetic_order": "none"}, "notes_on_the_results": {"notes": ["The plasma frequency is 8.25 eV normal to the bc plane, 7.33 along b and 6.87 along c, with a root mean square of 7.51. On their own k-mesh, these sums have 0.28 states per eV and atom at the Fermi level.", "The resistivity times λ is 7.96 × 10⁻¹⁶ Ω m² at 2° from the normal to the bc plane, 9.82 along b and 10.8 at 2° from c, with a harmonic mean of 9.37."]}, "run_times": {"this_property": ["r²SCAN single point with band energies, 6 runs (7 atoms, 450 k-points): from 11 s (bands at 218 k-points) to 17 s (bands at 820 k-points) on 16 vCPUs (AMD EPYC), summing to 83 s.", "BoltzTraP2, band interpolation and Boltzmann transport, 3 runs (7 atoms, 4 bands): from 9 s (218 irreducible k-points) to 17 s (1,640 irreducible k-points) on 4 vCPUs (Intel Xeon), summing to 36 s.", "Together these used 25 vCPU-minutes."]}}